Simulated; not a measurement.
{"formula": "Cd2P3Cl", "space_group": "C2/c", "property": "Seebeck coefficient against doping and temperature", "of": {"carriers": "holes"}, "method": {"name": "Boltzmann equation at a constant relaxation time, on r²SCAN's bands with spin–orbit coupling", "program": "The DFT code and BoltzTraP2 26.3.1", "known_error": "In our only tests with gaps over 1 eV in r²SCAN, on three oxides and TiCoSb, whose gaps reach 2.2 eV, it fell short of all 14 measured coefficients, typically by a third."}, "notes": ["BoltzTraP2 interpolated the bands from 360 k-points that symmetry leaves distinct, and misses further points near the edges by about 1 meV.", "Each mass is that of one parabolic band with as many holes and the same conductivity or Seebeck coefficient.", "The values without an axis are for grains of all orientations side by side. In so low a symmetry the axes are the conductivity's principal ones, which are found anew at each doping and temperature.", "While one sign of carrier conducts, the coefficient depends on how the relaxation time changes with energy, and not on its length. The second set of values has scattering in proportion to the density of states, which in doped crystals missed measurements by more, nearly always falling short, and sometimes had the wrong sign.", "The highest power factor is sought among the dopings of 10¹⁷ to 10²¹ per cm³ that give the coefficient the carriers' own sign, and leave the Fermi level within 0.5 eV of the gap.", "Doping only moves the Fermi level in the static crystal's bands, which is crude at 10²¹ per cm³. Phonon drag and polarons are left out, and whether the crystal can be so doped or so heated isn't calculated.", "The remaining notes are on the crystal's structure and ground state.", "The gap in r²SCAN is typically 20 to 30% too narrow, by our tests."], "values": {"net_doping_per_cm3": [1e+18, 1e+19, 1e+20, 1e+21], "seebeck_coefficient_microvolt_per_K": {"300 K": [478, 284, 119, 48], "600 K": [589, 392, 209, 84], "900 K": [659, 461, 270, 112]}, "seebeck_coefficient_with_scattering_by_density_of_states_microvolt_per_K": {"300 K": [415, 223, 62, 12], "600 K": [509, 312, 127, 17], "900 K": [571, 374, 182, 39]}, "seebeck_coefficient_by_axis_microvolt_per_K": {"best conducting": {"300 K": [481, 287, 121, 53], "600 K": [595, 399, 216, 91], "900 K": [667, 469, 278, 118]}, "second": {"300 K": [478, 283, 119, 43], "600 K": [587, 391, 207, 74], "900 K": [652, 455, 264, 100]}, "third": {"300 K": [475, 281, 114, 39], "600 K": [579, 382, 198, 78], "900 K": [648, 451, 261, 112]}}, "conductivity_over_relaxation_time_1e18_per_ohm_m_s": {"300 K": [0.047, 0.47, 4.2, 25], "600 K": [0.038, 0.37, 3.4, 23], "900 K": [0.03, 0.29, 2.8, 21]}, "conductivity_over_relaxation_time_by_axis_1e18_per_ohm_m_s": {"best conducting": {"300 K": [0.068, 0.67, 6.1, 40], "600 K": [0.056, 0.55, 5.2, 37], "900 K": [0.045, 0.45, 4.3, 34]}, "second": {"300 K": [0.038, 0.37, 3.3, 20], "600 K": [0.03, 0.29, 2.7, 18], "900 K": [0.023, 0.23, 2.2, 15]}, "third": {"300 K": [0.036, 0.36, 3.1, 15], "600 K": [0.027, 0.27, 2.4, 14], "900 K": [0.02, 0.2, 1.9, 13]}}, "undoped_seebeck_coefficient_microvolt_per_K": {"900 K": -317}, "undoped_seebeck_coefficient_with_scattering_by_density_of_states_microvolt_per_K": {"900 K": -595}, "undoped_seebeck_coefficient_by_axis_microvolt_per_K": {"best conducting": {"900 K": -176}, "second": {"900 K": -544}, "third": {"900 K": -231}}, "undoped_conductivity_over_relaxation_time_1e18_per_ohm_m_s": {"900 K": 0.00075}, "undoped_conductivity_over_relaxation_time_by_axis_1e18_per_ohm_m_s": {"best conducting": {"900 K": 0.00095}, "second": {"900 K": 0.00078}, "third": {"900 K": 0.00052}}, "undoped_carriers_of_each_sign_per_cm3": {"900 K": 8300000000000000.0}, "fermi_level_below_the_valence_band_top_eV": {"300 K": [-0.08, -0.02, 0.07, 0.25], "600 K": [-0.22, -0.1, 0.03, 0.24], "900 K": [-0.4, -0.22, -0.03, 0.21]}, "conductivity_mass_in_electron_masses": {"300 K": [0.6, 0.6, 0.68, 1.1], "600 K": [0.75, 0.76, 0.82, 1.2], "900 K": [0.95, 0.96, 1.0, 1.4]}, "seebeck_mass_in_electron_masses": {"300 K": [0.89, 0.9, 0.96, 1.6], "600 K": [1.1, 1.1, 1.1, 1.5], "900 K": [1.2, 1.2, 1.2, 1.4]}, "highest_power_factor_over_relaxation_time_1e10_W_per_m_K2_s": {"300 K": 5.9, "600 K": 18, "900 K": 29}, "doping_at_that_power_factor_per_cm3": {"300 K": 7e+19, "600 K": 4e+20, "900 K": 5e+20}, "seebeck_coefficient_at_that_power_factor_microvolt_per_K": {"300 K": 137, "600 K": 121, "900 K": 155}, "gap_of_these_bands_eV": 1.48}, "structure": {"cell": {"a": 8.027, "b": 9.055, "c": 7.6, "beta": 100.58}, "sites": [["Cd", "8f", 0.2433, 0.1514, 0.2868], ["P", "4e", 0, 0.8038, 0.25], ["P", "8f", 0.1159, 0.0463, 0.9653], ["Cl", "4e", 0, 0.3636, 0.25]], "relaxed_in": "r²SCAN", "starting_structure": "a calculated one from the Materials Project"}, "ground_state": {"method": "r²SCAN", "program": "dft", "energy_above_hull_meV_per_atom": 2, "magnetic_order": "none"}, "notes_on_the_results": {"notes": ["The bands have a gap of 1.48 eV, against a gap of 1.48 eV without spin–orbit coupling.", "Within 0.3 eV of their top, the valence bands have maxima at a point near k = (0.77, 0, −0.25) (2 valleys). Here k is in the reciprocal axes of the conventional cell. Valleys with a barrier of under 15 meV between them count as one.", "The undoped values hang on the gap, and the coefficient above all on the assumption that electrons and holes have the same relaxation time. At 900 K they hold only for a perfect crystal, since a real one's defects can outnumber so few carriers. At 300 and 600 K the gap is too wide for the sums to give them."]}, "run_times": {"this_property": ["r²SCAN+SOC single point with band energies, 3 runs (12 atoms, 36 k-points): from 9 s (bands at 47 k-points) to 81 s (bands at 182 k-points) on 16 vCPUs, summing to 2.2 min.", "BoltzTraP2, band interpolation and Boltzmann transport (12 atoms, 6 bands, 360 irreducible k-points): 4 s on 4 vCPUs (AMD EPYC).", "BoltzTraP2, band interpolation and search for valleys (12 atoms, 6 bands, 360 irreducible k-points): 3 s on 4 vCPUs (AMD EPYC).", "Together these used 35 vCPU-minutes."]}}